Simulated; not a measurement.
{"formula": "LaRhSbO6", "space_group": "P312", "property": "a calculation that gave no result", "of": {"calculation": "magnetocrystalline anisotropy", "settings": {"functional": "r2SCAN", "self-consistent": false}}, "method": {"name": "magnetocrystalline anisotropy, for the crystal as relaxed in r²SCAN", "program": "dft"}, "notes": ["The remaining notes are on the crystal's structure and ground state.", "The magnetic orders were compared without spin–orbit coupling, which is strong on Rh, and can change which is lowest.", "r²SCAN can choose the wrong magnetic order, or give one to a crystal that really has none."], "caution": "The crystal's structure or ground state is in some doubt; see the notes after the results.", "structure": {"cell": {"a": 5.247, "c": 5.215}, "sites": [["La", "1a", 0, 0, 0], ["Rh", "1d", "1/3", "2/3", 0.5], ["Sb", "1f", "2/3", "1/3", 0.5], ["O", "6l", -0.0002, 0.3676, 0.2896]], "relaxed_in": "r²SCAN", "starting_structure": "a calculated one, made by putting other elements into a structure from the Materials Project or the Crystallography Open Database and relaxing it with the learned potential PET-OMat"}, "ground_state": {"method": "r²SCAN", "program": "dft", "energy_above_hull_meV_per_atom": 41, "magnetic_order": "ferromagnetic", "kind_of_order_is_decided_in_this_method": false}, "notes_on_the_results": {"notes": ["The anisotropy is not settled, since second variation couldn't be solved, and self-consistent runs alone aren't made for an order of so low a symmetry. The finest k-mesh has 125 points, with a smearing of 0.05 eV.", "The remaining notes are on the crystal's structure and ground state.", "The magnetic order is undecided, since the lowest states are too close to rank with confidence.", "A distortion to a lower symmetry strains the crystal by up to 1.2% and shifts atoms by up to 0.05 Å, which is averaged out in the structure that is given.", "Without a U, the gap in r²SCAN of a compound with moments on an open d shell can be several times too narrow."]}, "run_times": {"this_calculation": ["r²SCAN single point with force-theorem magnetic anisotropy, stopped by an error (9 atoms, 5×5×5 k-mesh, spin-polarised): 45 s on 16 vCPUs (AMD EPYC).", "r²SCAN single point (9 atoms, 5×5×5 k-mesh, spin-polarised): 56 s on 4 vCPUs (AMD EPYC).", "pymatgen, Ewald sums of magnetic dipoles: 2 s on 4 vCPUs (Intel Xeon).", "Together these used 16 vCPU-minutes."]}}